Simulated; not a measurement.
{"formula": "HfTaAl6", "space_group": "P4/mmm", "property": "plasma frequency and Fermi velocity", "method": {"name": "r²SCAN", "program": "The DFT code and BoltzTraP2 26.3.1", "known_error": "In our tests on 28 metals, its plasma frequencies missed the measured ones by 13% in the median and were mostly too high, most of all in the magnets Fe and FeSn, at 1.7 and 2.6 times the measured."}, "notes": ["BoltzTraP2 interpolated the bands from 385 irreducible k-points. The sums over the Fermi surface are at 300 K, without spin–orbit coupling. The plasma frequency is Drude's, unscreened. All electrons are taken to have one mean free path λ, which isn't calculated. Correlations that make electrons heavier are left out."], "structure": {"cell": {"a": 3.872, "c": 8.702}, "sites": [["Hf", "1a", 0, 0, 0], ["Ta", "1d", 0.5, 0.5, 0.5], ["Al", "1b", 0, 0, 0.5], ["Al", "1c", 0.5, 0.5, 0], ["Al", "4i", 0, 0.5, 0.2552]], "relaxed_in": "r²SCAN", "starting_structure": "a calculated one, made by putting other elements into a structure from the Materials Project or the Crystallography Open Database and relaxing it with the learned potential PET-OMat"}, "values": {"plasma_frequency_eV": 3.11, "rms_fermi_velocity_1e5_m_per_s": 5.45, "resistivity_times_mean_free_path_1e-16_ohm_m2": 29.2, "lowest_plasma_frequency_eV": 2.71, "highest_plasma_frequency_eV": 3.3, "resistivity_times_mean_free_path_along_best_axis_1e-16_ohm_m2": 26.4, "resistivity_times_mean_free_path_along_worst_axis_1e-16_ohm_m2": 37.2}, "ground_state": {"method": "r²SCAN", "program": "dft", "energy_above_hull_meV_per_atom": 8, "magnetic_order": "none"}, "notes_on_the_results": {"notes": ["The plasma frequency is 3.30 eV in the ab plane and 2.71 along c, with a root mean square of 3.11. On their own k-mesh, these sums have 0.20 states per eV and atom at the Fermi level.", "The resistivity times λ is 26.4 × 10⁻¹⁶ Ω m² in the ab plane and 37.2 along c, with a harmonic mean of 29.2."]}, "run_times": {"this_property": ["r²SCAN single point with band energies, 2 runs (8 atoms, 384 k-points): 10 s (bands at 72 k-points) and 13 s (bands at 164 k-points) on 4 vCPUs (AMD EPYC).", "r²SCAN single point with band energies, 3 runs (8 atoms, 384 k-points): from 7 s (bands at 320 k-points) to 8 s (bands at 385 k-points) on 16 vCPUs (AMD EPYC), summing to 22 s.", "BoltzTraP2, band interpolation and Boltzmann transport, 3 runs (8 atoms, 5 bands): from 5 s (72 irreducible k-points) to 7 s (164 irreducible k-points) on 4 vCPUs (AMD EPYC), summing to 18 s.", "Together these used 8.6 vCPU-minutes."]}}